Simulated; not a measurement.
{"material": "amorphous Hf₇₆Ti₂₄ oxide", "family": "amorphous high-κ oxides", "design": {"base": "Hf", "second": "Ti", "second_percent": 24, "third": null, "third_percent": 0, "fourth": null, "fourth_percent": 0, "nitrogen": 0}, "nominal_atomic_percent": {"Hf": 25.33, "O": 66.67, "Ti": 8.0}, "method": "One cell of this glass, which learned potentials quenched from the melt and DFT then relaxed. One cell's values scatter about the glass's. Springs kept the hot anions from pairing. So fast a quench leaves more disorder than a real glass has, and the composition may really crystallise or unmix. VASP then calculated the cells in r²SCAN+rVV10 at one k-point, without spin. A cell counts as relaxed if no force is over 0.15 eV/Å. A learned potential proposes how the ions follow a strain or a field, and directions in which it slides are pinned. That can leave one cell's modulus a fifth too high. The moduli are Voigt's averages, an upper bound. Neighbours are counted within 1.32 times the cation's usual distance to its three nearest anions, and their means are over the cations. The mean bond length averages each kind of bond's median. The formation energy is from the elements' crystals and molecules, whose runs had their own cutoff and k-meshes, with no correction. The electrons' responses are plain r²SCAN's. The spectrum is of independent electrons on a finer mesh, with the empty bands raised by HSE06's shift. Tauc's line is fitted where α is 30,000 to 200,000 per cm, and no gap is given where it ends well below the cells' lowest transitions. The index is at 633 nm, from ε∞ in a finite field, with that spectrum's dispersion.", "check_against_measurements": {"summary": "Against measurements on dense films and bulk glasses of oxides and oxynitrides, this method's mean error, and its root-mean-square error in a change, were: density 1% low and 5% (45 cases); Young's modulus 18% low and 21% (29 cases); index 1% high and 3% (34 cases); dielectric constant κ 3% low and 37% (76 cases); Tauc gap 13% low and 23% (31 cases, and 1 with no value). Over amorphous materials of all sorts, they were 1% high and 2% for 50 bond lengths, and 1% high and 13% for 53 coordination numbers. No formation energy or thermal conductivity was compared.", "properties": {"density": {"bar": "met", "least_change_taken_as_resolved": "12%"}, "Young's modulus": {"bar": "missed, with an error in a change of 21% (23% among films), against a bar of 11% and 64% for predicting no change", "least_change_taken_as_resolved": "26%"}, "refractive index": {"bar": "missed, with an error in a change of 4.1% among films, against a bar of 3.5% and 19% for predicting no change", "least_change_taken_as_resolved": "7%"}, "dielectric constant κ": {"bar": "missed, with an error in a change of 37% (45% among films), against a bar of 15% and 90% for predicting no change", "least_change_taken_as_resolved": "57%"}, "Tauc gap": {"bar": "missed, with an error in a change of 23%, against a bar of 9% and 39% for predicting no change", "least_change_taken_as_resolved": "26%"}, "mean bond length": {"bar": "missed, with an error in a change of 2.7% among films, against a bar of 2% and 22% for predicting no change", "least_change_taken_as_resolved": "4%"}, "mean coordination number": {"bar": "missed, with an error in a change of 13% (15% among films), against a bar of 10% and 69% for predicting no change", "least_change_taken_as_resolved": "17%"}}}, "atoms_in_the_cell": {"Hf": 25, "O": 66, "Ti": 8}, "density_g_per_cm3": 8.26, "youngs_modulus_gpa": 135.963, "mean_coordination": 6.242, "mean_bond_length_angstrom": 2.075, "formation_energy_ev_per_atom": -3.641, "bulk_modulus_gpa": 119.535, "shear_modulus_gpa": 51.877, "failures": [], "structure_from_the_learned_potential": {"cubic_cell_side_angstrom": 10.598, "positions_angstrom": {"Hf": [[9.518, 4.226, 3.911], [4.143, 2.667, 1.054], [7.18, 6.422, 8.597], [6.355, 2.213, 9.018], [2.067, 5.211, 6.389], [5.833, 8.437, 2.696], [8.827, 7.015, 2.412], [4.529, 0.346, 4.191], [1.437, 2.698, 9.487], [8.781, 9.574, 4.778], [9.024, 3.923, 0.24], [1.705, 2.424, 4.143], [7.327, 9.524, 10.397], [1.409, 10.457, 6.324], [3.719, 0.392, 9.165], [7.316, 1.395, 2.47], [1.533, 5.715, 0.699], [2.578, 10.008, 1.711], [4.215, 2.657, 6.633], [7.369, 2.384, 5.823], [6.496, 4.717, 2.658], [10.238, 1.06, 1.886], [6.381, 9.767, 7.269], [1.247, 7.352, 3.697], [3.282, 8.058, 8.898]], "O": [[7.505, 8.392, 6.072], [0.432, 1.331, 8.059], [2.931, 1.088, 5.402], [9.139, 6.799, 8.052], [5.299, 7.365, 4.536], [7.514, 0.346, 5.889], [6.665, 5.872, 6.765], [10.335, 6.001, 3.521], [9.55, 9.759, 9.319], [6.071, 2.824, 1.793], [7.361, 0.339, 8.794], [5.169, 1.002, 7.665], [1.412, 0.679, 2.929], [5.423, 1.961, 5.066], [5.186, 1.213, 10.348], [10.527, 6.882, 0.939], [10.13, 8.483, 3.639], [2.054, 8.892, 5.103], [8.194, 2.533, 9.642], [3.093, 3.733, 5.258], [3.068, 3.123, 2.803], [7.637, 3.014, 3.866], [0.329, 4.336, 10.407], [5.267, 3.718, 9.911], [8.614, 8.239, 0.681], [8.784, 2.521, 1.648], [0.921, 7.918, 9.088], [0.366, 1.477, 5.505], [6.152, 3.242, 7.228], [2.958, 2.051, 8.17], [4.839, 9.294, 8.608], [8.958, 3.746, 5.838], [2.578, 1.406, 0.1], [2.057, 5.553, 2.548], [2.007, 8.118, 2.091], [0.174, 2.901, 2.912], [8.606, 4.94, 1.985], [2.409, 9.833, 7.883], [3.963, 9.146, 3.281], [5.135, 6.524, 9.099], [0.933, 3.914, 7.734], [4.792, 9.556, 5.839], [7.15, 8.407, 8.69], [3.618, 4.548, 7.659], [5.768, 9.076, 0.855], [3.078, 9.426, 10.442], [10.219, 9.376, 6.373], [7.903, 5.732, 4.17], [7.793, 5.186, 9.973], [4.578, 4.856, 1.827], [0.681, 6.675, 6.364], [0.477, 9.928, 0.962], [3.307, 7.225, 7.022], [8.822, 1.953, 7.354], [4.026, 0.877, 2.282], [10.44, 1.774, 10.436], [8.186, 0.284, 1.001], [2.853, 6.319, 4.705], [6.667, 6.663, 2.031], [6.316, 10.436, 3.362], [7.684, 8.322, 3.572], [2.799, 3.973, 10.517], [9.029, 0.548, 3.492], [2.879, 6.425, 10.04], [0.689, 4.023, 5.171], [5.325, 4.798, 4.238]], "Ti": [[10.394, 2.821, 6.688], [3.737, 8.046, 5.433], [3.643, 4.821, 3.442], [6.887, 6.784, 5.283], [4.128, 5.033, 9.374], [10.396, 8.597, 10.554], [9.352, 1.02, 8.98], [10.447, 7.774, 7.525]]}}, "structure_relaxed_by_dft": {"cubic_cell_side_angstrom": 10.586, "positions_angstrom": {"Hf": [[9.502, 4.197, 3.868], [4.137, 2.637, 1.062], [7.17, 6.413, 8.573], [6.34, 2.218, 9.013], [2.098, 5.219, 6.39], [5.829, 8.435, 2.695], [8.818, 7.018, 2.382], [4.508, 0.356, 4.187], [1.439, 2.713, 9.484], [8.758, 9.568, 4.76], [9.03, 3.897, 0.253], [1.707, 2.426, 4.143], [7.311, 9.538, 10.366], [1.403, 10.464, 6.344], [3.705, 0.391, 9.158], [7.303, 1.385, 2.47], [1.543, 5.704, 0.737], [2.567, 9.947, 1.73], [4.206, 2.654, 6.636], [7.356, 2.396, 5.821], [6.49, 4.713, 2.655], [10.242, 1.051, 1.89], [6.383, 9.761, 7.251], [1.22, 7.298, 3.749], [3.316, 8.046, 8.892]], "O": [[7.487, 8.392, 6.03], [0.429, 1.362, 8.058], [2.926, 1.088, 5.41], [9.1, 6.737, 7.908], [5.305, 7.365, 4.517], [7.528, 0.364, 5.896], [6.575, 5.891, 6.76], [10.302, 5.975, 3.476], [9.522, 9.808, 9.34], [6.062, 2.818, 1.787], [7.341, 0.349, 8.763], [5.15, 1.002, 7.662], [1.427, 0.663, 2.938], [5.414, 1.957, 5.073], [5.188, 1.2, 10.342], [10.534, 6.9, 0.93], [10.12, 8.461, 3.654], [2.051, 8.894, 5.122], [8.158, 2.475, 9.718], [3.079, 3.736, 5.28], [3.148, 3.072, 2.856], [7.609, 3.012, 3.858], [0.332, 4.36, 10.393], [5.246, 3.706, 9.919], [8.596, 8.21, 0.622], [8.787, 2.522, 1.698], [0.857, 7.907, 9.009], [0.365, 1.489, 5.511], [6.141, 3.246, 7.232], [2.947, 2.053, 8.162], [4.864, 9.288, 8.618], [8.94, 3.758, 5.805], [2.573, 1.413, 0.088], [2.025, 5.47, 2.598], [2.02, 8.049, 2.136], [0.221, 2.9, 2.872], [8.579, 4.942, 1.954], [2.427, 9.822, 7.88], [3.952, 9.133, 3.298], [5.127, 6.527, 9.116], [0.951, 3.943, 7.715], [4.792, 9.543, 5.838], [7.176, 8.393, 8.667], [3.627, 4.552, 7.677], [5.768, 9.085, 0.86], [3.058, 9.397, 10.432], [10.209, 9.371, 6.367], [7.896, 5.727, 4.153], [7.807, 5.136, 9.903], [4.566, 4.874, 1.83], [0.688, 6.674, 6.221], [0.49, 9.892, 0.965], [3.281, 7.206, 7.015], [8.793, 2.024, 7.38], [4.031, 0.836, 2.254], [10.433, 1.807, 10.448], [8.19, 0.276, 1.014], [2.889, 6.317, 4.702], [6.656, 6.657, 2.025], [6.313, 10.425, 3.401], [7.691, 8.342, 3.514], [2.797, 3.975, 10.549], [9.03, 0.557, 3.493], [2.844, 6.423, 10.019], [0.68, 4.022, 5.151], [5.331, 4.783, 4.252]], "Ti": [[10.384, 2.857, 6.669], [3.727, 8.044, 5.419], [3.656, 4.813, 3.447], [6.873, 6.764, 5.269], [4.119, 5.032, 9.394], [10.378, 8.581, 10.512], [9.328, 1.049, 8.982], [10.429, 7.724, 7.428]]}}, "run_times": ["melt and quench on the learned potential PET-MAD-S 1.6, 6 runs (99 to 102 atoms): 7,984 to 8,652 s each on 4 vCPUs (AMD EPYC).", "r²SCAN+rVV10 relaxation in VASP, 6 runs (99 to 102 atoms): 374 to 1,021 s each on 16 vCPUs (AMD EPYC, Intel Xeon).", "r²SCAN response to a field in VASP, 4 runs (99 to 102 atoms): 956 to 2,204 s each on 16 vCPUs (AMD EPYC, Intel Xeon).", "r²SCAN+rVV10 force constants in VASP, 4 runs (99 to 102 atoms): 740 to 1,747 s each on 16 vCPUs (AMD EPYC, Intel Xeon).", "r²SCAN+rVV10 elastic constants in VASP, 6 runs (99 to 102 atoms): 1,173 to 2,458 s each on 16 vCPUs (AMD EPYC, Intel Xeon).", "HSE06 levels in VASP, 4 runs (99 to 102 atoms): 217 to 333 s each on 16 vCPUs (AMD EPYC, Intel Xeon).", "r²SCAN optical spectrum in VASP, 4 runs (99 to 102 atoms): 573 to 1,189 s each on 16 vCPUs (AMD EPYC, Intel Xeon)."]}